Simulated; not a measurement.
{"formula": "La2Co3Si5", "space_group": "Ibam", "property": "orbital make-up of the electronic states", "method": {"name": "r²SCAN, with Löwdin's projections of the states", "program": "our DFT code", "known_error": "In our tests on 61 crystals, our DFT code and VASP agreed within 0.05 eV on a centre and 1 point on a share nine times in ten, but another choice of orbitals often changes a share by 10 to 60% of itself, and typically moves a centre by 0.1 eV, or by 0.3 for an early metal's d and 0.7 for a metal's p."}, "notes": ["Our DFT code projects the states on free atoms' orbitals, made orthogonal by Löwdin's method, and our own script averages over energy, so counts and shares are approximate.", "A shell's centre is the mean energy of the middle 80% of its filled states, over all its element's atoms, and its marks are the means around their 10% and 90% points. Its count includes its share of the bonds, so a formally empty shell has one too.", "Energies are from the Fermi level, and states are counted down to −12 eV, or −17 for La 5d and Si 3p. A shell may have gaps between its marks, so its centre is a mean and needn't be a level. Weight in a distant band can pull a mark far out, and the centre too.", "Densities of states are of both spins, and are converged to about 5%, except beside narrow peaks and in dips. Those at the Fermi level are averaged over about 0.1 eV, so beside a steep edge they take in its tail.", "The rest of the states lies in shells that aren't named, such as most elements' outer s, or in no orbital, as between the atoms. Most metals' empty p shells aren't projected on, so their neighbours' counts and shares take in part of that weight.", "The d shell of La is wide enough to take in part of the neighbours' states, so its weight in the filled states and at the Fermi level can be too high.", "The f shell of La is empty in the free atom, so its count is mixed in from other states, and its weight in the filled states and at the Fermi level depends much on the projection.", "The remaining notes are on the crystal's structure and ground state.", "r²SCAN puts the magnetic metals Cr, Fe and Co too low in energy beside many of their compounds, so one that has been made can seem unstable, most of all where that element is among its competing phases.", "r²SCAN can give a metal moments that are too large, or that the real one lacks, and can choose the wrong order."], "caution": "The crystal's structure or ground state is in some doubt; see the notes after the results.", "values": {"filled_shells": {"La 5d": {"electrons_per_atom": 2.5, "centre_eV": -2.93, "lower_mark_eV": -8.2, "upper_mark_eV": -0.5}, "La 4f": {"electrons_per_atom": 0.2, "centre_eV": -1.85, "lower_mark_eV": -5.4, "upper_mark_eV": -0.3}, "Co 3d": {"electrons_per_atom": 8.0, "centre_eV": -1.66, "lower_mark_eV": -3.4, "upper_mark_eV": -0.6}, "Si 3p": {"electrons_per_atom": 2.8, "centre_eV": -3.51, "lower_mark_eV": -8.9, "upper_mark_eV": -0.9}}, "states_at_the_fermi_level_per_eV_per_atom": 0.52, "mean_states_per_eV_per_atom_in_ranges_from_the_fermi_level": {"−1.5 to 0 eV": 1.17, "−0.3 to 0 eV": 0.59, "0 to 0.3 eV": 0.42, "0 to 1.5 eV": 0.33}, "shares_at_the_fermi_level_percent": {"Co 3d": 47, "Si 3p": 24, "La 5d": 18, "La 4f": 3, "the rest": 9}, "states_at_the_fermi_level_per_eV_per_atom_of_its_element": {"La 5d": 0.47, "La 4f": 0.078, "Co 3d": 0.81, "Si 3p": 0.25}}, "structure": {"cell": {"a": 9.73, "b": 11.525, "c": 5.755}, "sites": [["La", "8j", 0.241, 0.3702, 0], ["Co", "4a", 0, 0, 0.25], ["Co", "8j", 0.114, 0.6337, 0], ["Si", "4b", 0.5, 0, 0.25], ["Si", "8g", 0, 0.2429, 0.25], ["Si", "8j", 0.1428, 0.1068, 0]], "relaxed_in": "r²SCAN", "starting_structure": "a calculated one from the Open Quantum Materials Database"}, "ground_state": {"method": "r²SCAN", "program": "our DFT code", "energy_above_hull_meV_per_atom": 40, "magnetic_order": "antiferromagnetic", "kind_of_order_is_decided_in_this_method": false}, "notes_on_the_results": {"notes": ["Within 1.5 eV of the Fermi level the density of states, per eV and atom and averaged over about 0.1 eV, is highest (2.05) at −1.25 eV. It stays above half of that from −1.83 to −0.68 eV, which reaches beyond those 1.5 eV. Within 1.5 eV of the Fermi level it is lowest (0.24) at +0.50 eV.", "The remaining notes are on the crystal's structure and ground state.", "The crystal's relaxation began in space group C2/c with 20 atoms in the primitive cell, and ended within 0.03 Å of the higher symmetry of space group Ibam.", "The magnetic order is undecided, since the lowest states are too close to rank with confidence."]}, "run_times": {"this_property": ["Our DFT code, r²SCAN single point with density of states (40 atoms, 105 k-points, 540-point k-mesh for the density of states, spin-polarised): 14 min on 16 vCPUs (AMD EPYC)."]}}